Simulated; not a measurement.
{"formula": "Ti2AuAl3", "space_group": "R-3m", "property": "orbital make-up of the electronic states", "method": {"name": "r²SCAN, with Löwdin's projections of the states", "program": "our DFT code", "known_error": "In our tests on 61 crystals, our DFT code and VASP agreed within 0.05 eV on a centre and 1 point on a share nine times in ten, but another choice of orbitals often changes a share by 10 to 60% of itself, and typically moves a centre by 0.1 eV, or by 0.3 for an early metal's d and 0.7 for a metal's p."}, "notes": ["Our DFT code projects the states on free atoms' orbitals, made orthogonal by Löwdin's method, and our own script averages over energy, so counts and shares are approximate.", "A shell's centre is the mean energy of the middle 80% of its filled states, over all its element's atoms, and its marks are the means around their 10% and 90% points. Its count includes its share of the bonds, so a formally empty shell has one too.", "Energies are from the Fermi level, and states are counted down to −12 eV, or −17 for Ti 3d and Al 3p. A shell may have gaps between its marks, so its centre is a mean and needn't be a level. Weight in a distant band can pull a mark far out, and the centre too.", "Densities of states are of both spins, and are converged to about 5%, except beside narrow peaks and in dips. Those at the Fermi level are averaged over about 0.1 eV, so beside a steep edge they take in its tail.", "The rest of the states lies in shells that aren't named, such as most elements' outer s, or in no orbital, as between the atoms. Most metals' empty p shells aren't projected on, so their neighbours' counts and shares take in part of that weight.", "These states are calculated without spin–orbit coupling, which would split Au 5d.", "The remaining notes are on the crystal's structure and ground state.", "r²SCAN can give a metal moments that are too large, or that the real one lacks, and can choose the wrong order."], "caution": "The crystal's structure or ground state is in some doubt; see the notes after the results.", "values": {"filled_shells": {"Ti 3d": {"electrons_per_atom": 2.9, "centre_eV": -1.21, "lower_mark_eV": -4.2, "upper_mark_eV": -0.2}, "Au 5d": {"electrons_per_atom": 9.5, "centre_eV": -6.23, "lower_mark_eV": -7.2, "upper_mark_eV": -4.4}, "Al 3p": {"electrons_per_atom": 2.5, "centre_eV": -3.75, "lower_mark_eV": -8.1, "upper_mark_eV": -1.0}}, "states_at_the_fermi_level_per_eV_per_atom": 0.67, "mean_states_per_eV_per_atom_in_ranges_from_the_fermi_level": {"−1.5 to 0 eV": 0.68, "−0.3 to 0 eV": 0.68, "0 to 0.3 eV": 0.44, "0 to 1.5 eV": 0.57}, "shares_at_the_fermi_level_percent": {"Ti 3d": 72, "Al 3p": 14, "Au 5d": 3, "the rest": 11}, "states_at_the_fermi_level_per_eV_per_atom_of_its_element": {"Ti 3d": 1.45, "Au 5d": 0.1, "Al 3p": 0.19}}, "structure": {"cell": {"a": 5.195, "c": 12.407}, "sites": [["Ti", "6c", 0, 0, 0.3786], ["Au", "3a", 0, 0, 0], ["Al", "9d", 0.5, 0, 0.5]], "relaxed_in": "r²SCAN", "starting_structure": "a guess, made by putting other elements into another crystal's structure, and relaxing or resizing it with learned potentials"}, "ground_state": {"method": "r²SCAN", "program": "our DFT code", "energy_above_hull_meV_per_atom": 18, "magnetic_order": "ferromagnetic", "kind_of_order_is_decided_in_this_method": false}, "notes_on_the_results": {"notes": ["Within 1.5 eV of the Fermi level the density of states, per eV and atom and averaged over about 0.1 eV, is highest (0.85) at the upper end of that range. Within 1.5 eV of the Fermi level it is lowest (0.32) at +0.30 eV.", "The remaining notes are on the crystal's structure and ground state.", "Another structure of this formula, one from Alexandria in space group P6_3/mmc, lies 18 meV per atom below the crystal.", "The magnetic order is undecided, since the lowest states are too close to rank with confidence."]}, "run_times": {"this_property": ["Our DFT code, r²SCAN single point with density of states, 2 runs (6 atoms, 16×16×16 k-mesh for the density of states, spin-polarised): 24 s (9×9×9 k-mesh) and 40 s (13×13×13 k-mesh) on 16 vCPUs (AMD EPYC)."]}}